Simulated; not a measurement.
{"formula": "ZrW2O8", "space_group": "P2_13", "property": "the elastic constants, and the bulk, shear and Young's moduli", "method": {"name": "small strains, starting from the crystal as relaxed in BLYP", "program": "our DFT code", "run_in": "BLYP", "as_run": ["Our DFT code strained the relaxed crystal, in BLYP."], "in_general": "The cell is strained slightly along each independent direction, its atoms are relaxed, and the elastic constants are read from the stresses, in the ground state's own method and magnetic order. The moduli are Hill's means for a dense polycrystal at 0 K. They say how a perfect crystal gives at first, and nothing of when it yields or breaks. Our DFT code, VASP or ABINIT gives the forces and stresses, and our own scripts fit the constants to them. Outside our DFT code they also relax the atoms, and they correct VASP's stress for its cutoff."}, "notes": ["Our DFT code strained the relaxed crystal, in BLYP."], "values": {"bulk_modulus_in_GPa": 85, "shear_modulus_in_GPa": 31, "Young's_modulus_in_GPa": 83}, "structure": {"cell": {"a": 9.36}, "sites": [["Zr", "4a", 0.2511, 0.2511, 0.2511], ["W", "4a", 0.5906, 0.5906, 0.5906], ["W", "4a", 0.8528, 0.8528, 0.8528], ["O", "4a", 0.4839, 0.4839, 0.4839], ["O", "4a", 0.7447, 0.7447, 0.7447], ["O", "12b", 0.0386, 0.8086, 0.8192], ["O", "12b", 0.0447, 0.3039, 0.186]], "relaxed_in": "BLYP", "starting_structure": "a measured one from the Crystallography Open Database"}, "notes_on_the_results": {"notes": ["Elastic constants in GPa (atoms relaxed under strains of about 1%): C₁₁ = 134, C₁₂ = 60.0, C₄₄ = 27.7.", "A polycrystal, by Hill's mean: bulk modulus 84.5 GPa, shear modulus 31.0 GPa, Young's modulus 82.9 GPa, Poisson's ratio 0.34."]}, "run_times": {"this_calculation": ["Our DFT code, BLYP relaxation in a fixed cell for the elastic constants, 3 runs (44 atoms, 3×3×3 k-mesh): from 15 s (5 steps) to 2.2 min (6 steps) on 16 vCPUs, summing to 3.3 min."]}}